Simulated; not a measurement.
{"formula": "Ca3Y5", "space_group": "P4/mmm", "property": "a calculation that gave no result", "of": {"calculation": "magnetocrystalline anisotropy", "settings": {"functional": "r2SCAN", "self-consistent": false}}, "method": {"name": "magnetocrystalline anisotropy, for the crystal as relaxed in r²SCAN", "program": "dft"}, "notes": ["The remaining notes are on the crystal's structure and ground state.", "r²SCAN can give a metal moments that are too large, or that the real one lacks, and can choose the wrong order."], "structure": {"cell": {"a": 3.726, "c": 21.231}, "sites": [["Ca", "1a", 0, 0, 0], ["Ca", "2h", 0.5, 0.5, 0.1431], ["Y", "1b", 0, 0, 0.5], ["Y", "2g", 0, 0, 0.2773], ["Y", "2h", 0.5, 0.5, 0.388]], "relaxed_in": "r²SCAN", "starting_structure": "a calculated one from the Alexandria database"}, "ground_state": {"method": "r²SCAN", "program": "dft", "energy_above_hull_meV_per_atom": 44, "magnetic_order": "antiferromagnetic"}, "notes_on_the_results": {"notes": ["The anisotropy is not settled, since the spins' response to spin–orbit coupling could not be solved."]}, "run_times": {"this_calculation": ["r²SCAN single point with force-theorem magnetic anisotropy, stopped by an error (8 atoms, 162 k-points, spin-polarised): 4.1 min on 16 vCPUs (AMD EPYC)."]}}